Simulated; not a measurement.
{"formula": "FeS2", "space_group": "Pa-3", "property": "sound speeds, the Debye temperature, and rough estimates of the thermal conductivity", "method": {"name": "Christoffel's equation for sound, starting from the crystal as relaxed in rev-vdW-DF2", "program": "VASP 6.6.1", "run_in": "rev-vdW-DF2", "by_quantity": ["Debye temperature, longitudinal speed of sound, transverse speed of sound: rev-vdW-DF2, from the elastic constants"], "in_general": "The elastic constants, from strained cells in the ground state's own method, give the speeds and the Debye temperature. Cahill's model gives the conductivity of a glass, and Slack's formula a rough one for the crystal, with no scattering calculated and the anharmonicity guessed from Poisson's ratio. In our test on 51 measured crystals, with r²SCAN's elastic constants, Slack's was typically off by a factor of 2.6, either way. The ground state's own program gives the stresses. Our own scripts fit the elastic constants to them, and apply the published formulas."}, "values": {"longitudinal_sound_speed_of_a_polycrystal_in_km/s": 8.3, "shear_sound_speed_of_a_polycrystal_in_km/s": 5.25, "Debye_mean_of_the_sound_speeds_in_km/s": 5.74, "highest_sound_speed_in_any_direction_in_km/s": 9.02, "lowest_sound_speed_in_any_direction_in_km/s": 4.76, "acoustic_impedance_of_a_polycrystal_in_MRayl": 42.3, "Debye_temperature_from_the_elastic_constants_in_K": 727, "least_lattice_thermal_conductivity_at_300_K_by_Cahill's_model_in_W/(m_K)": 1.41, "lattice_thermal_conductivity_at_300_K_by_Slack's_formula_in_W/(m_K)": 56.8}, "structure": {"cell": {"a": 5.387}, "sites": [["Fe", "4a", 0, 0, 0], ["S", "8c", 0.382, 0.382, 0.382]], "relaxed_in": "rev-vdW-DF2", "starting_structure": "a measured one from the Crystallography Open Database"}, "notes_on_the_results": {"notes": ["Sound, from the elastic constants by VASP's rev-vdW-DF2: in a polycrystal 8.30 km/s lengthwise and 5.25 in shear, from a bulk modulus of 163 GPa, a shear modulus of 141 GPa and a density of 5.10 g/cm³. Its acoustic impedance is 42.3 MRayl.", "The three waves' speeds in km/s are 9.02, 4.76 and 4.76 along a. Over all directions they range from 4.76 to 9.02.", "Debye temperature: 727 K, from a mean speed of 5.74 km/s, which is over the single crystal's directions and weights the slowest waves most.", "Cahill's model gives 1.41 W/(m K) at 300 K for the conductivity that its lattice would have as a glass, which is roughly the least that it could have.", "Slack's formula gives 57 W/(m K) at 300 K, for 12 atoms in the primitive cell and a Grüneisen parameter of 1.16, which is only guessed from Poisson's ratio, 0.17. No scattering of phonons was calculated."]}, "run_times": {"this_calculation": ["The learned potential PET-OMat, finite-difference Hessian to precondition DFT's relaxation, 2 runs (12 atoms): 7 to 8 s each on 4 vCPUs (AMD EPYC).", "VASP, rev-vdW-DF2 relaxation in a fixed cell for the elastic constants, 2 runs (12 atoms, 11×11×11 k-mesh, 2 steps): 13 to 19 min each on 16 vCPUs (AMD EPYC).", "Together these used 8.7 vCPU-hours."]}}